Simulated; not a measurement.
{"formula": "Pb2HgNpO8", "space_group": "Cmmm", "property": "magnetic ordering temperature, exchange couplings and magnons", "method": {"name": "r²SCAN fit to collinear orders' energies, with a classical Monte Carlo", "program": "The DFT code and UppASD 6.0.2", "known_error": "Our tests had too few crystals with such spins to give its error."}, "notes": ["These values belong to the calculated collinear order, which may well not be the real one, and another order would have others.", "The couplings are from the energies of collinear orders, with the relaxed crystal held. 10 runs were made, in cells of up to 24 atoms. The k-meshes have 48 to 72 points.", "The Curie–Weiss temperature is much rougher than an ordering temperature, and can have the wrong sign where couplings compete.", "With the same couplings, quantum spins S would have mean-field and Curie–Weiss temperatures (S + 1)/S times as large as these classical ones.", "The remaining notes are on the crystal's structure and ground state.", "A partly filled 5f shell has several states in r²SCAN, and a calculation can end in one that is up to 0.1 eV per atom above the lowest, with another gap and another ranking of the magnetic orders.", "The ground state's moments on neptunium are the spins alone, without the orbital moments that spin–orbit coupling brings. The real moments on neptunium, and their order, may be quite different, or they may vanish.", "r²SCAN puts the filled 5f levels of neptunium too high and the empty ones too low, so the real gap may be much wider than r²SCAN's, as it was by 1.5 to 2 eV in our tests of three dioxides.", "With spin–orbit coupling a gap in r²SCAN is usually too narrow, so it needn't be nearer the real one than the gap without.", "r²SCAN can choose the wrong magnetic order, or give one to a crystal that really has none."], "caution": "Some of these results are doubtful; see the notes after them.", "values": {"neel_temperature_K": null}, "structure": {"cell": {"a": 7.173, "b": 7.235, "c": 6.738}, "sites": [["Pb", "4k", 0, 0, 0.2489], ["Hg", "2b", 0.5, 0, 0], ["Np", "2c", 0.5, 0, 0.5], ["O", "4g", 0.1901, 0, 0], ["O", "4h", 0.1944, 0, 0.5], ["O", "8n", 0, 0.3043, 0.2882]], "relaxed_in": "r²SCAN", "starting_structure": "a calculated one from the Alexandria database"}, "ground_state": {"method": "r²SCAN", "program": "dft", "energy_above_hull_meV_per_atom": 73, "magnetic_order": "antiferromagnetic", "kind_of_order_is_decided_in_this_method": false}, "notes_on_the_results": {"notes": ["Because of the f moments of Np, none of the figures below is given as a value.", "They are fitted to E = −Σ J e·e over pairs of unit vectors, so a positive J favours parallel spins. There are 4 couplings, out to 8.4 Å, which take in those of longer bonds. Of the couplings, 2 are too small to tell from none, and taken as none. The fit has no separate term for one bond within that reach, at 7.24 Å, so its coupling is either missing or taken in by others. The fit misses the energies by 0.03 meV per spin, where those energies span 0.63 meV per spin. So large a misfit could hide weak couplings that matter, so the results are rough. The spins are Np 1.0 μB, by the orders' net moments. Spin–orbit coupling is left out, and the functional describes the f moments of Np badly, so what follows may be far from the truth.", "The chief couplings in meV, each with the first atom's number of such neighbours and how their spins lie: Np–Np −0.03 (2 at 6.74 Å, parallel), −0.28 (2 at 7.17 Å, opposed).", "All of one atom's couplings add up to: Np +0.51 meV. In such a sum each counts as positive where it favours this order. In the model, parallel spins lie 0.57 meV per spin above this order, with the structure held.", "Cooled in UppASD, the model ends in a spiral or canted state, 0.06 meV per spin below this order. That gain is 19.0% of the cooled state's energy. In that state the Np–Np pairs at 6.74 Å that are parallel in this order have a mean cosine of −1.00. The gain is under twice what the fit misses its own energies by, so it doesn't show which state is really lower.", "In a classical Monte Carlo (UppASD) the cooled state orders at 0.63 K, against 2.4 K in mean field. That state isn't the collinear order that was calculated. In one direction its order has next to no stiffness, since its layers or chains are hardly coupled or since couplings cancel, and a lone layer or chain of such spins never quite orders. So the Monte Carlo's figure is only an estimate: the temperature at which the order spreads across the finite sample that was simulated, or across one of its layers. Whether and where the real crystal orders would depend on its anisotropy and on quantum fluctuations, which are left out. The Curie–Weiss temperature is −2.4 K for these classical spins.", "The remaining notes are on the crystal's structure and ground state.", "The magnetic order is undecided, since the lowest states are too close to rank with confidence.", "The gap depends on the order: in r²SCAN and on the same k-points, another state, with a net moment of 1.0 μB per formula unit, has a gap that is 0.06 eV narrower."]}, "run_times": {"this_property": ["r²SCAN single point, 10 runs (24 atoms, spin-polarised): from 15 s to 46 s (both of those: 54 k-points) on 16 vCPUs (Intel Xeon), summing to 5.1 min.", "UppASD, classical Heisenberg Monte Carlo temperature scan with the model's ground state (2 spins and 4 couplings per cell, supercells of some thousands of spins): 54 s on 16 vCPUs (AMD EPYC).", "Together these used 96 vCPU-minutes."]}}